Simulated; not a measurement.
{"formula": "Li2CdSnS4", "space_group": "Pmn2_1", "property": "point defect", "of": {"defect": "Li vacancy"}, "method": {"name": "DD-RSH-CAM supercell at one k-point, with the atoms held where r²SCAN left them after a search in PBEsol, and corrected for its size", "program": "VASP 6.6.1, with our DFT code for the band gap and the permittivities, and pydefect 0.10.1 for the correction"}, "notes": ["Charges from +3 to −1 were calculated, in a supercell of 48 atoms whose images lie 9.6 Å apart. There, at one mean-value k-point, away from Γ, VASP relaxed 15 defect structures with PBEsol, and then, with r²SCAN, the best at each charge that the defect held. A relaxation stops, often at its first step in the second functional, once it is predicted to gain under 4 meV more in the first or 8 meV in the second, and that gain is counted. One that runs out of steps may have up to 50 meV left. The size correction (after Kumagai and Oba) uses a static permittivity of 6.5 to 8.2 by axis.", "VASP then ran DD-RSH-CAM on six of the defect's structures and on the perfect cell, with the atoms held. Those are the states that were stable in r²SCAN or might become so, and the hybrid hasn't tested any other charge. The valence-band top is the perfect cell's highest level, moved by r²SCAN's step from its k-point to the true top, and the gap of 3.9 eV is DD-RSH-CAM's by our DFT code. These values leave out spin–orbit coupling, which narrows the ground state's gap by 0.02 eV. DD-RSH-CAM's share of exact exchange falls from 100% at short range to 22% at long range, which is the inverse of the crystal's electronic permittivity, and is half way between at 0.4 Å.", "Only the nearest neighbours are listed, so longer bonds may be left out.", "The remaining notes are on the crystal's structure and ground state.", "The gap in r²SCAN is typically 20 to 30% too narrow, by our tests."], "caution": "Some of these results are doubtful; see the notes after them.", "values": {"host_band_gap_eV": 3.9, "stable_charges": [3, 1, 0, -1], "further_charges_may_be_stable": true, "transition_levels": [{"charges": "+3/+1", "above_valence_band_eV": 0.93, "below_conduction_band_eV": 2.97}, {"charges": "+1/0", "above_valence_band_eV": 1.07, "below_conduction_band_eV": 2.83}, {"charges": "0/-1", "above_valence_band_eV": 1.12, "below_conduction_band_eV": 2.78}]}, "structure": {"cell": {"a": 8, "b": 6.988, "c": 6.536}, "sites": [["Li", "4b", 0.2482, 0.1684, 0], ["Cd", "2a", 0, 0.3419, 0.5], ["Sn", "2a", 0, 0.6698, 0.9977], ["S", "2a", 0, 0.3424, 0.1089], ["S", "2a", 0, 0.6847, 0.63], ["S", "4b", 0.2408, 0.8375, 0.1257]], "relaxed_in": "r²SCAN", "starting_structure": "a measured one from the Crystallography Open Database"}, "ground_state": {"method": "r²SCAN", "program": "our DFT code", "energy_above_hull_meV_per_atom": 0, "magnetic_order": "none"}, "notes_on_the_results": {"notes": ["As the Fermi level rises through the gap, the defect's charge goes from +3 to +1, then 0, then −1. (+3/+1) lies 0.93 eV above the valence-band top and 2.97 eV below the conduction-band bottom. It takes more than one electron at once, but there the charge +2 lies 0.04 eV higher, so near that a negative U isn't shown. (+1/0) lies 1.07 eV above the valence-band top and 2.83 eV below the conduction-band bottom. (0/−1) lies 1.12 eV above the valence-band top and 2.78 eV below the conduction-band bottom.", "Counting from the valence-band top, the study from r²SCAN's energies, in HSE06's gap of 3.1 eV, has (+3/0) unsettled at 0.27 eV; (0/−1) at 1.03 eV. That puts (0/−1) 2.04 eV below HSE06's conduction-band bottom. That study's energy at a charge of 0 isn't plain r²SCAN's, whose self-interaction tends to spread a carrier. The trapped hole's energy is taken from its orbital, as calculated in the same structure without that carrier.", "At a charge of −1, its 4 nearest S (at first 2.42 to 2.45 Å away) move about 0.1 Å inwards. At a charge of 0, with one unpaired electron and 77% of the atoms' spin on one S, its 4 nearest S (at first 2.42 to 2.45 Å away) move by up to 0.2 Å outwards and 0.2 Å inwards. At a charge of +1, one S atom nearby moves 1.4 Å towards the site, and then has 1 S at 2.08 Å. At a charge of +3, one S atom nearby moves 2.2 Å, and then has 1 S at 2.01 Å, and 3 atoms have between them formed 2 S–S bonds of 2.01 to 2.16 Å.", "At a charge of +2, DD-RSH-CAM leaves a force of 0.9 eV/Å, net of any in the perfect cell, on an atom of a localised state that misses being stable by 0.04 eV, so that state might gain up to some tenths of an eV by relaxing. With self-interaction taken out, the study in r²SCAN traps a hole 1.03 eV from the valence-band top, at a charge of 0. Methods can differ by half an eV or more on such a carrier, even on one structure.", "The study in r²SCAN has these doubts, which the hybrid hasn't tested. With the Fermi level at the valence-band top, Sn on Li's site and a distant vacancy of Sn together cost 2.8 eV less, so there this vacancy may turn into such a pair.", "The charge 0 is stable by only 0.03 eV, which is within this method's error, so it may not be stable at all."], "on_the_method": {"known_error": "This sort of defect wasn't checked systematically, but donors' levels deeper than 0.1 eV were 0.4 eV from measured ones on average, and anion vacancies' 0.2 eV."}}, "run_times": {"this_property": ["Our DFT code, r²SCAN DFPT permittivity and Born charges with their ground state (16 atoms, 48 k-points, further k-points of its own for the field's response): 51 s on 16 vCPUs (AMD EPYC).", "Our DFT code, RPA@r²SCAN dielectric matrix at one q-point with its ground state (16 atoms, 2 k-points, 1,524 empty bands, 150 eV screening cutoff): 48 s on 16 vCPUs (Intel Xeon).", "Our DFT code, DD-RSH-CAM single point (16 atoms, 36 k-points): 97 s on 16 vCPUs (AMD EPYC).", "Our DFT code, r²SCAN single point (16 atoms, 36 k-points): 12 s on 4 vCPUs (Intel Xeon 6975P-C).", "Our DFT code, HSE06 single point (16 atoms, 36 k-points): 82 s on 16 vCPUs (AMD EPYC).", "Our DFT code, r²SCAN single point with band energies (16 atoms, 54 k-points, bands at 4 k-points): 20 s on 4 vCPUs (AMD EPYC).", "Our DFT code, r²SCAN DFPT Γ-point phonons, permittivity and Born charges with their ground state (16 atoms, 48 k-points, further k-points of its own for the field's response): 93 s on 16 vCPUs (Intel Xeon).", "pydefect, finite-size charge corrections, 29 runs: 2 to 4 s each on 4 vCPUs, summing to 68 s.", "Its runs, timed or not, include those on the perfect crystal, and the semilocal search for the defect's structures."]}}